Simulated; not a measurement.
{"formula": "Si3N4", "space_group": "P31c", "property": "a dopant's or impurity's charge states, levels and formation energy", "of": {"defect": "interstitial Li"}, "series": ["Guests between the atoms in Si3N4 (P31c)", "Li between the atoms in different crystals"], "results": {"r²SCAN": {"method": {"name": "r²SCAN supercell at one k-point, searched from several starting structures in PBEsol, with more supplied afterwards, corrected for its size, and set against HSE06's band edges, with the energies of the states that are stable or nearly so from a larger supercell of 168 atoms", "program": "VASP 6.6.1 for the supercells and the alignment of the band edges, and our DFT code for the host's permittivities, gap in HSE06 and competing phases, with our own scripts for the search, the relaxations and the size correction", "known_error": "As it's run here, against 10 measured levels of interstitials (all in Si or Ge), this method was 0.08 eV off on average, or 7% of the gap (18% at worst), where guessing mid-gap is 27% off. Any that it didn't find in the gap (2) count as at its edge. That passed our mark. The tests of the method as it's run here weren't blind: the calculation, and our rules for which values count, were refined after results on those cases had been seen, though nothing was fitted to them. Formation energies were checked only for 8 interstitial 3d metals in Si, and were 0.43 eV (16%) from measured ones on average, and mostly too low.", "formation_energies": "They are VASP's, all shifted by under 0.01 eV, which is our DFT code's difference from it on single points at a charge of +1, each with its own elements. That is because VASP's PAW files here are lighter."}, "values": {"host_band_gap_in_HSE06_eV": 6.13, "stable_charges": [1], "further_charges_may_be_stable": true, "transition_levels": [], "formation_energy_with_fermi_level_at_valence_band_top_eV": {"+1": -2.35}, "formation_energy_with_fermi_level_in_mid_gap_eV": 0.71, "growth_for_these_energies": {"favours_the_defect": "most", "chemical_potentials_from_elements_at_0_K_eV": {"Li": -1.22}, "in_equilibrium_with": ["elemental Si", "solid LiSi₂N₃ from the Materials Project"]}}, "bader_charges": {"method": "Bader's partition of r²SCAN's density in our DFT code, on VASP's structures and spins, in units of e. They are usually much smaller than formal charges.", "doubt": "For this defect, or for many in silicon, our DFT code warned of the partition, or left some electrons in basins without a nucleus. So all these charges may be far off.", "by_the_cell's_charge": {"+1": {"guest": 0.91, "nearest_neighbours": [{"element": "N", "count": 7, "mean_charge": -2.42, "in_the_perfect_crystal": -2.41}]}, "−1": {"guest": 0.9, "nearest_neighbours": [{"element": "Si", "count": 1, "mean_charge": 3.19, "in_the_perfect_crystal": 3.21}, {"element": "N", "count": 5, "mean_charge": -2.4, "in_the_perfect_crystal": -2.41}]}, "−3": {"guest": 0.87, "nearest_neighbours": [{"element": "N", "count": 4, "mean_charge": -2.4, "in_the_perfect_crystal": -2.41}]}, "−4": {"guest": 0.87, "nearest_neighbours": [{"element": "N", "count": 4, "mean_charge": -2.4, "in_the_perfect_crystal": -2.41}]}, "−5": {"guest": 0.86, "nearest_neighbours": [{"element": "N", "count": 4, "mean_charge": -2.4, "in_the_perfect_crystal": -2.41}]}}}, "second_code": {"method": "Our DFT code repeated the stable states in r²SCAN as single points on VASP's structures and spins, with its own PAW files and its own energies of the elements. It then searched each for a lower electronic state, with the spin free and the atoms held. The structures, the band edges, any change in a larger supercell and any hydrogen-like estimate are taken from the first calculation, so those aren't checked.", "formation_energy_from_the_elements_in_mid_gap": {"VASP_eV": -0.51, "dft_eV": -0.51, "difference_as_percent": -0.2}, "search_by_charge": {"+1": "It found no state more than 0.05 eV lower.", "−1": "It found no state more than 0.05 eV lower.", "−3": "It found no state more than 0.05 eV lower.", "−4": "It found no state more than 0.05 eV lower.", "−5": "It found no state more than 0.05 eV lower."}}}, "HSE06": {"method": {"name": "HSE06 supercell at one k-point, with the atoms relaxed from where r²SCAN left them after a search in PBEsol, and from the structures that were supplied afterwards, and corrected for its size, with r²SCAN's changes of energy in a larger supercell of 168 atoms", "program": "Our DFT code, after the semilocal runs in VASP 6.6.1, with our own scripts for the search, the relaxations and the size correction", "known_error": "As it's run here, against 9 measured levels of interstitials (all in Si or Ge), this method was 0.13 eV off on average, or 12% of the gap (28% at worst), where guessing mid-gap is 26% off. Any that it didn't find in the gap (2) count as at its edge. That missed our pass mark, since it lacked over a fifth of the levels. It gave no value for 1 more. The tests of the method as it's run here weren't blind: the calculation, and our rules for which values count, were refined after results on those cases had been seen, though nothing was fitted to them."}, "values": {"host_band_gap_eV": 6.13, "stable_charges": [1], "further_charges_may_be_stable": true, "transition_levels": []}}, "DD-RSH-CAM": {"method": {"name": "DD-RSH-CAM supercell at one k-point, with the atoms relaxed from where r²SCAN left them after a search in PBEsol, and from the structures that were supplied afterwards, and corrected for its size, with r²SCAN's changes of energy in a larger supercell of 168 atoms", "program": "Our DFT code, after the semilocal runs in VASP 6.6.1, with our own scripts for the search, the relaxations and the size correction", "known_error": "As it's run here, against 9 measured levels of interstitials (all in Si or Ge), this method was 0.23 eV off on average, or 20% of the gap (54% at worst), and mostly too high, where guessing mid-gap is 26% off. Any that it didn't find in the gap (2) count as at its edge. That missed our pass mark, since it lacked over a fifth of the levels. It gave no value for 1 more. The tests of the method as it's run here weren't blind: the calculation, and our rules for which values count, were refined after results on those cases had been seen, though nothing was fitted to them."}, "values": {"host_band_gap_eV": 7.26, "stable_charges": [1], "further_charges_may_be_stable": true, "transition_levels": []}}}, "agreement": "The functionals r²SCAN, HSE06 and DD-RSH-CAM agree that this defect can turn positive (a donor level), and that it is stable at a charge of +1. A level counts here however deep it is, and needn't dope the crystal. Further charges may be stable in each. These results aren't independent: they share the structures that were supplied, the hybrids otherwise start from r²SCAN's structures and spins, or from each other's, and try no other charge, and r²SCAN takes HSE06's band edges.", "formation_energy_from_the_elements_in_mid_gap": {"about": "The guest comes from its element at 0 K, and any atom that it replaces returns to its own, so no compound limits their chemical potentials. The Fermi level is in the middle of HSE06's gap, and each method has its own lowest charge there. The elements have r²SCAN's structures and magnetic orders in each method, but for weak moments and moves worth under 0.05 eV, and any change that r²SCAN found in a larger supercell is added in each. Unless it's noted otherwise, the r²SCAN and rev-vdW-DF2 values are VASP's, shifted by our DFT code's difference from it on single points in r²SCAN. The HSE06 value comes from the same code and supercells as its levels, with no dispersion forces. The rev-vdW-DF2 value comes from single points in VASP on r²SCAN's structures and spins, at each charge within 0.5 eV of the lowest in r²SCAN. HSE06's and rev-vdW-DF2's formation energies haven't been checked against measurements.", "r²SCAN": {"program": "VASP, shifted towards our DFT code", "charge": 1, "energy_eV": -0.51}, "HSE06": {"program": "our DFT code", "charge": 1, "energy_eV": -0.37, "by_charge_with_fermi_level_at_valence_band_top_eV": {"+1": -3.43}}, "rev-vdW-DF2": {"program": "VASP, shifted towards our DFT code", "charge": 1, "energy_eV": -0.53}, "agreement": {"on_the_sign": "they agree", "spread_eV": 0.16, "spread_as_percent_of_the_mean_size": 34}}, "explaining_quantities": {"about": "These are for the first supercell, and the charges that came out stable, except those whose energy is only an estimate. Each functional relaxes from the last one's structure, and stops once it's predicted to gain under 8 meV more (16 in r²SCAN, after its first step), so distances may be a few hundredths of an Å off its own minimum, or still the last one's. One k-point can split bonds that should be equal, by as much as 6% for a soft centre in a narrow gap, and so a splitting of that size doesn't show a real distortion. A guest's move off its site may be false too. Orbitals are Kohn–Sham ones at the supercell's one k-point, which misses the band edges, and count from that functional's own valence-band top with no correction for the cell's charge, so they aren't transition levels. The nearest atoms needn't all be bonded.", "host_band_edges_on_r²SCAN's_structure_with_the_mean_potentials_aligned": {"r²SCAN": {"valence_band_top_eV": 0.0, "conduction_band_bottom_eV": 5.33}, "HSE06": {"valence_band_top_eV": -0.71, "conduction_band_bottom_eV": 5.42}}, "host_static_permittivity_in_r²SCAN_principal_values": [7.6, 7.8, 7.8], "r²SCAN": {"moments_and_shares": "within VASP's atomic spheres", "by_charge": {"+1": {"no_atom_moved_in_this_functional": true, "nearest_atoms_Å": {"N": [2.19, 2.56, 2.56, 2.57, 2.62, 2.63, 2.64]}, "largest_move_of_a_host_atom_Å": 0.1, "the_cell's_moment_μB": 0, "highest_filled_orbital": {"eV": -0.13, "percent_on_the_guest": 0}, "lowest_empty_orbital": {"eV": 5.46, "percent_on_the_guest": 2}}, "-1": {"is_settled": false, "nearest_atoms_Å": {"N": [2.22, 2.24, 2.5, 2.51, 2.61, 2.72], "Si": [2.68]}, "largest_move_of_a_host_atom_Å": 0.82, "the_cell's_moment_μB": 0, "highest_filled_orbital": {"eV": 2.09, "percent_on_the_guest": 1}, "lowest_empty_orbital": {"eV": 5.55, "percent_on_the_guest": 1}}, "-3": {"is_settled": false, "nearest_atoms_Å": {"N": [1.87, 1.88, 1.9, 2.04]}, "largest_move_of_a_host_atom_Å": 2.71, "the_cell's_moment_μB": 0, "highest_filled_orbital": {"eV": 2.92, "percent_on_the_guest": 0}, "lowest_empty_orbital": {"eV": 4.61, "percent_on_the_guest": 0}}, "-4": {"is_settled": false, "nearest_atoms_Å": {"N": [1.88, 1.88, 1.89, 2.01]}, "largest_move_of_a_host_atom_Å": 2.85, "the_cell's_moment_μB": 1, "moment_on_the_guest_μB": 0.0, "highest_filled_orbital": {"eV": 3.18, "percent_on_the_guest": 1}, "lowest_empty_orbital": {"eV": 4.53, "percent_on_the_guest": 0}}, "-5": {"is_settled": false, "nearest_atoms_Å": {"N": [1.87, 1.88, 1.89, 2.0]}, "largest_move_of_a_host_atom_Å": 2.78, "the_cell's_moment_μB": 0, "highest_filled_orbital": {"eV": 2.66, "percent_on_the_guest": 1}, "lowest_empty_orbital": {"eV": 5.55, "percent_on_the_guest": 0}}}}, "HSE06": {"moments_and_shares": "Hirshfeld's and Voronoi's, in our DFT code", "by_charge": {"+1": {"no_atom_moved_in_this_functional": true, "nearest_atoms_Å": {"N": [2.2, 2.56, 2.57, 2.57, 2.63, 2.63, 2.64]}, "largest_move_of_a_host_atom_Å": 0.1, "the_cell's_moment_μB": 0, "highest_filled_orbital": {"eV": -0.14, "percent_on_the_guest": 0}, "lowest_empty_orbital": {"eV": 6.26, "percent_on_the_guest": 1}}, "-1": {"is_settled": false, "nearest_atoms_Å": {"N": [2.23, 2.25, 2.5, 2.51, 2.6, 2.72], "Si": [2.68]}, "largest_move_of_a_host_atom_Å": 0.84, "the_cell's_moment_μB": 0, "highest_filled_orbital": {"eV": 2.11, "percent_on_the_guest": 1}, "lowest_empty_orbital": {"eV": 6.34, "percent_on_the_guest": 1}}, "-3": {"is_settled": false, "nearest_atoms_Å": {"N": [1.87, 1.88, 1.9, 2.04]}, "largest_move_of_a_host_atom_Å": 2.71, "the_cell's_moment_μB": 0, "highest_filled_orbital": {"eV": 3.18, "percent_on_the_guest": 0}, "lowest_empty_orbital": {"eV": 5.55, "percent_on_the_guest": 1}}, "-4": {"is_settled": false, "nearest_atoms_Å": {"N": [1.88, 1.88, 1.89, 2.01]}, "largest_move_of_a_host_atom_Å": 2.86, "the_cell's_moment_μB": 1, "moment_on_the_guest_μB": 0.01, "highest_filled_orbital": {"eV": 3.52, "percent_on_the_guest": 1}, "lowest_empty_orbital": {"eV": 5.31, "percent_on_the_guest": 1}}, "-5": {"is_settled": false, "nearest_atoms_Å": {"N": [1.87, 1.88, 1.89, 2.0]}, "largest_move_of_a_host_atom_Å": 2.78, "the_cell's_moment_μB": 0, "highest_filled_orbital": {"eV": 2.87, "percent_on_the_guest": 1}, "lowest_empty_orbital": {"eV": 6.35, "percent_on_the_guest": 0}}}}, "DD-RSH-CAM": {"moments_and_shares": "Hirshfeld's and Voronoi's, in our DFT code", "by_charge": {"+1": {"nearest_atoms_Å": {"N": [2.21, 2.57, 2.57, 2.58, 2.64, 2.64, 2.65]}, "largest_move_of_a_host_atom_Å": 0.11, "the_cell's_moment_μB": 0, "highest_filled_orbital": {"eV": -0.13, "percent_on_the_guest": 0}, "lowest_empty_orbital": {"eV": 7.4, "percent_on_the_guest": 2}}, "-1": {"is_settled": false, "nearest_atoms_Å": {"N": [2.24, 2.27, 2.49, 2.51, 2.58, 2.72], "Si": [2.68]}, "largest_move_of_a_host_atom_Å": 0.85, "the_cell's_moment_μB": 0, "highest_filled_orbital": {"eV": 2.31, "percent_on_the_guest": 1}, "lowest_empty_orbital": {"eV": 7.47, "percent_on_the_guest": 1}}, "-3": {"is_settled": false, "nearest_atoms_Å": {"N": [1.88, 1.88, 1.9, 2.05]}, "largest_move_of_a_host_atom_Å": 2.7, "the_cell's_moment_μB": 0, "highest_filled_orbital": {"eV": 3.45, "percent_on_the_guest": 0}, "lowest_empty_orbital": {"eV": 6.66, "percent_on_the_guest": 1}}, "-4": {"is_settled": false, "nearest_atoms_Å": {"N": [1.88, 1.89, 1.89, 2.01]}, "largest_move_of_a_host_atom_Å": 2.84, "the_cell's_moment_μB": 1, "moment_on_the_guest_μB": 0.01, "highest_filled_orbital": {"eV": 3.76, "percent_on_the_guest": 1}, "lowest_empty_orbital": {"eV": 6.46, "percent_on_the_guest": 1}}, "-5": {"is_settled": false, "nearest_atoms_Å": {"N": [1.87, 1.88, 1.9, 2.0]}, "largest_move_of_a_host_atom_Å": 2.77, "the_cell's_moment_μB": 0, "highest_filled_orbital": {"eV": 3.13, "percent_on_the_guest": 1}, "lowest_empty_orbital": {"eV": 7.48, "percent_on_the_guest": 0}}}}}, "structure": {"host": {"relaxed_in": "r²SCAN", "relaxed_by": "our DFT code", "cell": {"a": 7.753, "c": 5.62}, "sites": [["Si", "6c", 0.082, 0.5124, 0], ["Si", "6c", 0.0863, 0.8328, 0.2922], ["N", "2a", 0, 0, 0.2929], ["N", "2b", "1/3", "2/3", 0.9444], ["N", "6c", 0.0034, 0.6852, 0.0387], ["N", "6c", 0.0456, 0.3902, 0.2727]], "starting_structure": "a calculated one from the Materials Project"}, "defect_in_r²SCAN": {"supercell_vectors_Å": [[3.876, -6.714, 5.62], [-7.753, 0.0, 5.62], [-3.876, -6.714, -5.62]], "the_16_nearest_atoms_from_the_guest_by_charge_Å": {"+1": [["N", 0.0, 0.01, 2.19], ["N", -1.12, -1.79, -1.45], ["N", 2.12, -0.07, -1.45], ["N", -0.99, 1.88, -1.45], ["N", 1.23, -2.31, 0.03], ["N", -2.63, 0.1, 0.03], ["N", 1.39, 2.24, 0.03], ["Si", 2.57, -1.21, -0.2], ["Si", -2.34, -1.61, -0.2], ["Si", -0.23, 2.84, -0.2], ["N", -1.69, -2.16, 1.33], ["N", 2.72, -0.38, 1.33], ["N", -1.03, 2.56, 1.33], ["Si", 0.32, -2.77, -1.37], ["Si", 1.58, -0.65, 2.61], ["Si", -1.36, -1.03, 2.61]], "-1, not settled": [["N", -1.17, -1.4, -1.27], ["N", -0.11, 0.1, 2.24], ["N", 2.06, 0.03, -1.42], ["N", 1.09, -2.26, -0.01], ["N", 1.28, 2.28, 0.08], ["Si", 2.41, -1.16, -0.19], ["N", -1.13, 2.02, -1.42], ["N", -2.79, 0.26, 0.09], ["Si", -2.42, -1.42, -0.12], ["Si", -0.26, 2.88, -0.14], ["N", 2.62, -0.31, 1.36], ["Si", 2.12, 1.79, -1.27], ["Si", 1.48, -0.57, 2.63], ["N", -1.83, -2.05, 1.41], ["Si", -1.47, -0.92, 2.67], ["Si", -0.01, -2.74, -1.63]], "-3, not settled": [["N", -0.84, 0.22, 1.66], ["N", 1.83, 0.39, 0.15], ["N", -0.92, 0.67, -1.52], ["N", 0.28, -1.97, -0.43], ["Si", 0.02, -1.77, -2.17], ["Si", -2.25, -0.61, 1.6], ["N", -2.39, -1.64, 0.16], ["Si", 2.5, -0.11, 1.56], ["Si", 0.07, 1.03, 2.77], ["Si", 2.52, 1.03, -1.19], ["Si", 0.02, 0.97, -2.86], ["Si", -2.3, 1.56, -1.26], ["Si", -1.15, -2.84, -0.03], ["Si", 1.87, -2.43, 0.0], ["N", 1.75, 0.63, -2.7], ["N", 2.47, -1.86, 1.51]], "-4, not settled": [["N", -0.9, 0.82, -1.43], ["N", -0.82, 0.25, 1.68], ["N", 1.84, 0.41, 0.17], ["N", 0.3, -1.94, -0.41], ["Si", -2.23, -0.58, 1.62], ["N", -2.36, -1.6, 0.18], ["Si", 0.25, -1.86, -2.23], ["Si", 0.02, 0.92, -2.8], ["Si", 2.5, -0.12, 1.58], ["Si", 0.1, 1.07, 2.77], ["Si", 2.54, 1.03, -1.17], ["Si", -1.12, -2.8, 0.01], ["Si", 1.87, -2.43, 0.04], ["Si", -2.32, 1.62, -1.23], ["N", 1.76, 0.6, -2.68], ["N", 2.45, -1.87, 1.56]], "-5, not settled": [["N", -0.93, 0.87, -1.37], ["N", -0.82, 0.23, 1.67], ["N", 1.85, 0.38, 0.13], ["N", 0.28, -1.93, -0.42], ["Si", 0.01, 0.58, -2.72], ["Si", -2.23, -0.59, 1.59], ["N", -2.37, -1.61, 0.14], ["Si", 0.23, -1.76, -2.26], ["Si", 2.5, -0.15, 1.55], ["Si", 0.1, 1.06, 2.75], ["Si", 2.56, 1.03, -1.19], ["Si", -1.13, -2.81, -0.03], ["Si", 1.85, -2.44, 0.01], ["Si", -2.35, 1.62, -1.25], ["N", 1.84, 0.66, -2.72], ["N", 2.44, -1.9, 1.53]]}}}, "notes": {"on all the methods": ["Charges from +1 to −5 were calculated, in a supercell of 84 atoms whose images lie 9.6 Å apart. There, at one mean-value k-point, away from Γ, VASP relaxed 53 defect structures with PBEsol, and then, with r²SCAN, the best at each charge that the defect held. A relaxation stops, often at its first step in the second functional, once it is predicted to gain under 4 meV more in the first or 8 meV in the second (16 after its first step), and that gain is counted. One that runs out of steps may have up to 50 meV left. The size correction (after Kumagai and Oba) uses a static permittivity of 7.6 to 7.8 by axis. Of the structures in PBEsol, 36 began from random places, at charges of +1, 0 and −1, and five of these came to no usable end. Where PBEsol left other forms near the best there, the lowest few were relaxed in r²SCAN too. Last, two in PBEsol began from the best structure of a nearby charge. That stage found no clearly lower state that is counted. After all that, four more structures were supplied, since other runs of ours suggested a lower state or a further stable charge. At −2, −3, −4 and −5 there were four that we had reached by relaxations, at this charge or others, from a starting structure with the guest in a host atom's place and that atom beside it. Each was relaxed in r²SCAN in the first supercell and, if it was sound there, in the larger one, which decides. At −2, −3, −4 and −5 it gave the only state that the defect holds by itself in r²SCAN. This study's search in PBEsol hadn't reached −2, −3, −4 and −5. Each form that we had reached so was also tried in PBEsol at any nearby charge where it seemed promising, and only the best were supplied.", "But for what was supplied, only its likeliest places and some random ones were calculated, so a lower one may have been missed.", "A guest that takes a host atom's site, and leaves that atom between the others, can count as this defect too, but the search often misses such forms. The values aren't compared with those of the two as separate defects, which may cost less.", "At a charge of −3, −4 and −5 it has in effect taken one Si's site in the first supercell, so the atom without a site is the host's.", "Only the nearest neighbours are listed, so longer bonds may be left out.", "Every value leaves out spin–orbit coupling, which in r²SCAN hardly changes the host's gap.", "The host was relaxed with its symmetry kept. On a coarser k-mesh that both codes took, VASP's gap with the supercell's PAW files differs from our DFT code's in HSE06 by +0.006 eV (+0.1%), and in DD-RSH-CAM by +0.043 eV (+0.6%). The conduction-band bottom is set by our DFT code's gap, so depths below it from VASP's cells would change by as much against VASP's own.", "DD-RSH-CAM's share of exact exchange comes from the electronic permittivity in r²SCAN, and wasn't made self-consistent. Fitted to the screening in the random-phase approximation on r²SCAN's bands, its inverse range is 1.46 Å⁻¹.", "The search can still miss a lower structure. In 91 settled defects of a random sample, twelve further random starting structures at each charge that they held lowered the least energy at some Fermi level by over 0.1 eV in 11, in r²SCAN's first supercell. The median of those falls was 0.4 eV (17% of the gap), and the largest 1.9 eV. Counting unstable charges too, 27 of 424 states fell by over 0.1 eV. This record's values include no such further random structures.", "To scale any error here, 0.1 eV is 1.6% of this crystal's gap in HSE06. The tests and other runs of ours that the methods' notes cite mostly used earlier builds of the programs."], "on r²SCAN": ["Aligned by the mean electrostatic potential, HSE06's valence-band top lies 0.71 eV below r²SCAN's, and its conduction-band bottom 0.09 eV above r²SCAN's, whose gap is 5.33 eV with the supercell's settings. Unless it is said below, a deep level stays put while those edges move, so its depth changes by that edge's shift.", "With r²SCAN, VASP also relaxed the states that are stable or nearly so in a larger supercell, of 168 atoms whose images lie 13.4 Å apart, and corrected them likewise. That changed their energies by 0.00 eV at +1, +0.15 eV at −1, −0.14 eV at −2, −0.35 eV at −3, −0.30 eV at −4 and −0.26 eV at −5. The results include those changes, while the structures are the first cell's. Any other charge takes the change of the nearest one that was repeated. Counting from the valence-band top, the first cell alone gave (+1/−1) unsettled at 5.08 eV; (−1/−4) at 5.63 eV; (−4/−5) at 5.83 eV. Not all of that is settled. A still larger cell might move (−1/−3) by up to as much again, either way.", "At a charge of +1, it has 7 N at 2.19 to 2.64 Å. At a charge of −1, it has 5 N at 2.22 to 2.61 Å and 1 Si at 2.68 Å, and one Si atom has moved 0.8 Å away from it. At a charge of −3, it has 4 N at 1.87 to 2.04 Å, and one Si atom has moved 2.7 Å away from it. At a charge of −4, with one unpaired electron and 45% of the atoms' spin on one Si, it has 4 N at 1.88 to 2.01 Å, and one Si atom has moved 2.9 Å away from it. At a charge of −5, it has 4 N at 1.87 to 2.00 Å, and one Si atom has moved 2.8 Å away from it.", "From its element at 0 K, whatever else that would form, it costs 1.22 eV less.", "The following capture's numbers are only for information, and aren't settled, since the energy of one of its two charges isn't. At a charge of −3 the defect can capture a hole from the valence-band top, which frees 5.02 eV. The atoms then move, by 2.2 amu^½ Å in mass-weighted distance, and give 0.97 eV to phonons, so the emission peaks at 4.05 eV. That relaxation includes its change of −0.06 eV from the first supercell to the larger one in r²SCAN, since that cell changed the two charges' energies unequally. Of the first supercell's 1.03 eV, 0.21 eV is the correction for the cell's size, mostly for the ions' polarisation beyond it. The motion and its forces are only those within the cell. By the forces that set off that motion, the phonons' mean energy is 71 meV, and so the Huang–Rhys factor is 14. That makes the band 0.62 eV wide at half its height in the cold, and 0.66 eV at 300 K. The two states' parabolas cross 4.2 eV up, which is the classical barrier to capture without light. Any error in HSE06's gap passes into these energies. This capture is at the level (−2/−3), 5.02 eV above the valence-band top and 1.11 eV below the conduction-band bottom. That isn't among the levels above, since the state at a charge of −2 misses being stable by 0.41 eV where it comes nearest. In that state, with one unpaired electron and 54% of the atoms' spin on one Si, it has 4 N at 1.85 to 2.05 Å, and one Si atom has moved 2.5 Å away from it.", "At a charge of −5 the correction for the cell's size is 5.0 eV. It takes the charge as a point, and hasn't been tested here at so high a charge, so what rests on that state is less sure than usual. At a charge of −1 or −3 or −4 or −5 the defect has more electrons than its kind usually holds. The extra electrons may be trapped on the host's atoms beside it, and no run shows whether they would be lower if trapped far away. The study stops at a charge of −5, though the defect may have room for more electrons. So a level may be missing, and the formation energy too high where the Fermi level is high.", "These further numbers aren't settled. A state at a charge of 0 isn't counted, since a carrier might trap itself more deeply. If it is counted, then by r²SCAN's own states, at +1, 0, −1, −2, −3, −4 and −5, the metastable (+1/0) lies 0.50 eV below the conduction-band bottom. At a charge of 0 the search for a trapped electron found one that is bound by 0.86 eV, but only 16% of it lies on its leading atom. The distortion that traps the electron costs 1.80 eV, so that its light would peak at 3.47 eV.", "A charge more negative than 0 would be unusual for this defect, and isn't counted. Whether a charge more negative than +1 is stable isn't known, since that turns on an energy that this method can't give.", "These numbers aren't settled, and are only for information. With the Fermi level at the valence-band top, the formation energy came out at 7.96 eV at a charge of −1, 13.79 eV at −2, 18.81 eV at −3, 24.40 eV at −4 and 30.27 eV at −5. Counted from the valence-band top, the runs put the level (+1/−1) at 5.16 eV, the level (−1/−3) at 5.43 eV, the level (−3/−4) at 5.58 eV and the level (−4/−5) at 5.87 eV.", "N₂ is taken as no richer than at 1000 K and 1 bar, and all else is at 0 K. With the Fermi level less than 2.35 eV above the valence-band top its energy is below zero, so it would form until it had pushed the Fermi level back.", "HSE06 often makes so wide a gap too narrow, by a few tenths of an eV or, in the widest, by over 2 eV, so levels may lie further from one edge or both than is given, and one just inside the true gap may be missed. The edges' error also passes into the formation energies of charged states, and of those with a shallow or localised carrier.", "The chemical potentials rest on energies at 0 K in r²SCAN, by our DFT code, of the elements, the host and any competing phases, each relaxed within its symmetry and searched for lower magnetic states in small cells. Those phases were picked from lists of known and predicted crystals by earlier calculations and learned potentials' estimates, so one may have been missed. Unmeasured cells that seem to be only the host with a little of the guest weren't counted."], "on HSE06": ["Our DFT code then relaxed the perfect cell and seven of the defect's structures in HSE06, on the same lattice. The perfect cell's atoms moved by up to 0.01 Å, which gained 0.01 eV, and the defect's structures were given the same moves beforehand. The valence-band top and the gap of 6.13 eV are HSE06's by our DFT code for the crystal's own cell, whose atoms were relaxed likewise, but on a k-mesh and with its symmetry kept. That hardly changed the gap.", "The study in r²SCAN has these doubts. A charge more negative than 0 would be unusual for this defect, and isn't counted. Whether a charge more negative than +1 is stable isn't known, since that turns on an energy that this method can't give. The hybrid started only from what was supplied, and from that study's structures, so a level beside a charge of −1 isn't settled here either.", "At each structure's end our DFT code searched for a lower electronic state, with the net spin free. The atoms were held in that search, so it can miss a state that is lower only once they have moved. For the states that count it found none more than 0.03 eV lower.", "Last, this hybrid relaxed the defect straight from each supplied structure. At −2, −3, −4 and −5 that gave the state that counts, whose gain on relaxing is from there.", "With r²SCAN, VASP also relaxed the states that are stable or nearly so in a larger supercell, of 168 atoms whose images lie 13.4 Å apart, and corrected them likewise. That changed their energies by 0.00 eV at +1, +0.15 eV at −1, −0.14 eV at −2, −0.35 eV at −3, −0.30 eV at −4 and −0.26 eV at −5. HSE06 wasn't run in that cell, and its energies at those charges are given the same changes. A still larger cell might move a level by up to as much again, either way. Any other charge takes the change of the nearest one that was repeated.", "As the Fermi level rises through the gap, the defect's charge seems to go from +1 to −1, then −3, then −4, then −5. (+1/−1) isn't settled: at a charge of 0, the search for a trapped electron found, as its lowest, one that has at most a quarter of its orbital on any one atom, and whose depth this method can't give. Such a carrier can still be a small polaron that one atom shares with its neighbours. By r²SCAN or r²SCAN+rVV10, with the self-interaction taken out, most that we examined had over two thirds of their orbital on seven atoms. Whatever that state's energy, the charges +1 and −1 cross 5.05 eV above the valence-band top and 1.08 eV below the conduction-band bottom, so the donor level is at least that deep. The charge of −1 may not be stable at all, since the state at a charge of 0 may lie lower. (−1/−3) isn't settled, and came out 5.32 eV above the valence-band top and 0.81 eV below the conduction-band bottom. It takes more than one electron at once (negative U), and there the charge −2 lies 0.45 eV higher. (−3/−4) isn't settled, and came out 5.58 eV above the valence-band top and 0.55 eV below the conduction-band bottom. (−4/−5) isn't settled, and came out 5.73 eV above the valence-band top and 0.40 eV below the conduction-band bottom.", "Counting from the valence-band top, the study from r²SCAN's energies, in the same gap, has (+1/−1) unsettled at 5.16 eV; (−1/−3) at 5.43 eV; (−3/−4) at 5.58 eV; (−4/−5) at 5.87 eV. Not all of that study's levels are settled.", "At a charge of +1, it has 7 N at 2.20 to 2.64 Å. At a charge of −1, it has 5 N at 2.23 to 2.60 Å and 1 Si at 2.68 Å, and one Si atom has moved 0.8 Å away from it. At a charge of −3, it has 4 N at 1.87 to 2.04 Å, and one Si atom has moved 2.7 Å away from it. At a charge of −4, with one unpaired electron and 41% of the atoms' spin on one Si, it has 4 N at 1.88 to 2.01 Å, and one Si atom has moved 2.9 Å away from it. At a charge of −5, it has 4 N at 1.87 to 2.00 Å, and one Si atom has moved 2.8 Å away from it.", "The defect's own relaxation in HSE06 gained 0.00 eV at +1, 0.01 eV at −1, 0.01 eV at −2, 0.01 eV at −3, 0.01 eV at −4 and 0.01 eV at −5.", "The following capture's numbers are only for information, and aren't settled, since one of its two states isn't counted as stable. At a charge of −3 the defect can capture a hole from the valence-band top, which frees 4.87 eV. The atoms then move, by 2.2 amu^½ Å in mass-weighted distance, and give 1.04 eV to phonons, so the emission peaks at 3.83 eV. Of that relaxation, 0.21 eV is the correction for the cell's size, mostly for the ions' polarisation beyond it. The motion and its forces are only those within the cell. By the forces that set off that motion, the phonons' mean energy is 72 meV, and so the Huang–Rhys factor is 14. That makes the band 0.65 eV wide at half its height in the cold, and 0.69 eV at 300 K. The two states' parabolas cross 3.5 eV up, which is the classical barrier to capture without light. Any error in HSE06's gap passes into these energies. This capture is at the level (−2/−3), 4.87 eV above the valence-band top and 1.26 eV below the conduction-band bottom. That isn't among the levels above, since the state at a charge of −2 misses being stable by 0.45 eV where it comes nearest. In that state, with one unpaired electron and 44% of the atoms' spin on one Si, it has 4 N at 1.85 to 2.05 Å, and one Si atom has moved 2.5 Å away from it.", "At a charge of −5 the correction for the cell's size is 5.5 eV. It takes the charge as a point, and hasn't been tested here at so high a charge, so what rests on that state is less sure than usual. At a charge of −1 or −3 or −4 or −5 the defect has more electrons than its kind usually holds. The extra electrons may be trapped on the host's atoms beside it, and no run shows whether they would be lower if trapped far away. The study stops at a charge of −5, though the defect may have room for more electrons. So a level may be missing where the Fermi level is high.", "These further numbers aren't settled. A state at a charge of 0 isn't counted, since a carrier is held only weakly or loosely, and a distortion that wasn't calculated might trap it. If it is counted, then by HSE06's own states, at +1, 0, −1, −2, −3, −4 and −5, the metastable (+1/0) lies 0.51 eV below the conduction-band bottom, and the uncounted state at a charge of 0 misses being stable by 0.57 eV.", "HSE06 often makes so wide a gap too narrow, by a few tenths of an eV or, in the widest, by over 2 eV, so levels may lie further from one edge or both than is given, and one just inside the true gap may be missed."], "on DD-RSH-CAM": ["Our DFT code then relaxed the perfect cell and seven of the defect's structures in DD-RSH-CAM, on the same lattice. The perfect cell's atoms moved by up to 0.02 Å, which gained 0.04 eV, and the defect's structures were given the same moves beforehand. The valence-band top and the gap of 7.26 eV are DD-RSH-CAM's by our DFT code for the crystal's own cell, whose atoms were relaxed likewise, but on a k-mesh and with its symmetry kept. That widened the gap by 0.02 eV. DD-RSH-CAM's share of exact exchange falls from 100% at short range to 25% at long range, which is the inverse of the crystal's electronic permittivity, and is half way between at 0.3 Å.", "The study in r²SCAN has these doubts. A charge more negative than 0 would be unusual for this defect, and isn't counted. Whether a charge more negative than +1 is stable isn't known, since that turns on an energy that this method can't give. The hybrid started only from what was supplied, and from that study's structures, so a level beside a charge of −1 isn't settled here either.", "At each structure's end our DFT code searched for a lower electronic state, with the net spin free. The atoms were held in that search, so it can miss a state that is lower only once they have moved. For the states that count it found none more than 0.03 eV lower.", "Last, this hybrid relaxed the defect straight from each supplied structure. At −2, −3, −4 and −5 that gave the state that counts, whose gain on relaxing is from there.", "With r²SCAN, VASP also relaxed the states that are stable or nearly so in a larger supercell, of 168 atoms whose images lie 13.4 Å apart, and corrected them likewise. That changed their energies by 0.00 eV at +1, +0.15 eV at −1, −0.14 eV at −2, −0.35 eV at −3, −0.30 eV at −4 and −0.26 eV at −5. DD-RSH-CAM wasn't run in that cell, and its energies at those charges are given the same changes. A still larger cell might move a level by up to as much again, either way. Any other charge takes the change of the nearest one that was repeated.", "As the Fermi level rises through the gap, the defect's charge seems to go from +1 to −1, then −3, then −4, then −5. (+1/−1) isn't settled: at a charge of 0, the search for a trapped electron found, as its lowest, one that has at most a quarter of its orbital on any one atom, and whose depth this method can't give. Such a carrier can still be a small polaron that one atom shares with its neighbours. By r²SCAN or r²SCAN+rVV10, with the self-interaction taken out, most that we examined had over two thirds of their orbital on seven atoms. Whatever that state's energy, the charges +1 and −1 cross 5.77 eV above the valence-band top and 1.49 eV below the conduction-band bottom, so the donor level is at least that deep. The charge of −1 may not be stable at all, since the state at a charge of 0 may lie lower. (−1/−3) isn't settled, and came out 6.02 eV above the valence-band top and 1.24 eV below the conduction-band bottom. It takes more than one electron at once (negative U), and there the charge −2 lies 0.42 eV higher. (−3/−4) isn't settled, and came out 6.32 eV above the valence-band top and 0.94 eV below the conduction-band bottom. (−4/−5) isn't settled, and came out 6.47 eV above the valence-band top and 0.79 eV below the conduction-band bottom.", "Counting from the valence-band top, the study from r²SCAN's energies, in HSE06's gap of 6.1 eV, has (+1/−1) unsettled at 5.16 eV; (−1/−3) at 5.43 eV; (−3/−4) at 5.58 eV; (−4/−5) at 5.87 eV. That puts (−1/−3) 0.70 eV, (−3/−4) 0.55 eV and (−4/−5) 0.26 eV below HSE06's conduction-band bottom. Not all of that study's levels are settled.", "At a charge of +1, it has 7 N at 2.21 to 2.65 Å. At a charge of −1, it has 6 N at 2.24 to 2.72 Å and 1 Si at 2.68 Å, and one Si atom has moved 0.9 Å away from it. At a charge of −3, it has 4 N at 1.88 to 2.05 Å, and one Si atom has moved 2.7 Å away from it. At a charge of −4, with one unpaired electron and 41% of the atoms' spin on one Si, it has 4 N at 1.88 to 2.01 Å, and one Si atom has moved 2.8 Å away from it. At a charge of −5, it has 4 N at 1.87 to 2.00 Å, and one Si atom has moved 2.8 Å away from it.", "The defect's own relaxation in DD-RSH-CAM gained 0.01 eV at +1, 0.03 eV at −1, 0.03 eV at −2, 0.02 eV at −3, 0.02 eV at −4 and 0.02 eV at −5.", "The following capture's numbers are only for information, and aren't settled, since one of its two states isn't counted as stable. At a charge of −3 the defect can capture a hole from the valence-band top, which frees 5.60 eV. The atoms then move, by 2.3 amu^½ Å in mass-weighted distance, and give 1.08 eV to phonons, so the emission peaks at 4.52 eV. Of that relaxation, 0.20 eV is the correction for the cell's size, mostly for the ions' polarisation beyond it. The motion and its forces are only those within the cell. By the forces that set off that motion, the phonons' mean energy is 73 meV, and so the Huang–Rhys factor is 15. That makes the band 0.66 eV wide at half its height in the cold, and 0.70 eV at 300 K. The two states' parabolas cross 4.8 eV up, which is the classical barrier to capture without light. Any error in DD-RSH-CAM's gap passes into these energies. This capture is at the level (−2/−3), 5.60 eV above the valence-band top and 1.66 eV below the conduction-band bottom. That isn't among the levels above, since the state at a charge of −2 misses being stable by 0.42 eV where it comes nearest. In that state, with one unpaired electron and 45% of the atoms' spin on one Si, it has 4 N at 1.86 to 2.06 Å, and one Si atom has moved 2.5 Å away from it.", "At a charge of −5 the correction for the cell's size is 5.5 eV. It takes the charge as a point, and hasn't been tested here at so high a charge, so what rests on that state is less sure than usual. At a charge of −1 or −3 or −4 or −5 the defect has more electrons than its kind usually holds. The extra electrons may be trapped on the host's atoms beside it, and no run shows whether they would be lower if trapped far away. The study stops at a charge of −5, though the defect may have room for more electrons. So a level may be missing where the Fermi level is high.", "These further numbers aren't settled. A state at a charge of 0 isn't counted, since a carrier is held only weakly or loosely, and a distortion that wasn't calculated might trap it. If it is counted, then by DD-RSH-CAM's own states, at +1, 0, −1, −2, −3, −4 and −5, the metastable (+1/0) lies 0.90 eV below the conduction-band bottom, and the uncounted state at a charge of 0 misses being stable by 0.59 eV."]}, "run_times": ["HSE06 single point, with a search for lower states, in our DFT code (84 atoms): 182 s on 8 vCPUs (AMD EPYC).", "HSE06 relaxation, with a search for lower states, in our DFT code, 4 runs (84 to 85 atoms): 106 to 541 s each on 8 vCPUs (AMD EPYC, Intel Xeon).", "HSE06 band edges of the host in our DFT code (28 atoms): 16 s on 16 vCPUs (AMD EPYC).", "HSE06 relaxation of the host's own cell in our DFT code (28 atoms): 45 s on 8 vCPUs (AMD EPYC).", "HSE06 band edges of the host in our DFT code (28 atoms): 135 s on 8 vCPUs (Intel Xeon).", "DD-RSH-CAM single point, with a search for lower states, in our DFT code (84 atoms): 237 s on 8 vCPUs (AMD EPYC).", "DD-RSH-CAM relaxation, with a search for lower states, in our DFT code, 4 runs (84 to 85 atoms): 117 to 1,451 s each on 8 vCPUs (AMD EPYC, Intel Xeon).", "DD-RSH-CAM band edges of the host in our DFT code (28 atoms): 34 s on 16 vCPUs (AMD EPYC).", "DD-RSH-CAM relaxation of the host's own cell in our DFT code (28 atoms): 90 s on 8 vCPUs (AMD EPYC).", "DD-RSH-CAM band edges of the host in our DFT code (28 atoms): 92 s on 8 vCPUs (AMD EPYC).", "HSE06 relaxation, with a search for lower states, in our DFT code, 4 runs (85 atoms): 14 to 31 s each on one H100.", "HSE06 single point, with a search for lower states, in our DFT code (85 atoms): 12 s on one H100.", "DD-RSH-CAM relaxation, with a search for lower states, in our DFT code, 4 runs (85 atoms): 20 to 30 s each on one H100.", "DD-RSH-CAM single point, with a search for lower states, in our DFT code (85 atoms): 16 s on one H100.", "HSE06 single point of a reference in our DFT code (1 atoms): 15 s on 8 vCPUs (Intel Xeon).", "r²SCAN single point, with a search for lower states, in our DFT code, 6 runs (84 to 85 atoms): 25 to 86 s each on 8 vCPUs (AMD EPYC, AMD EPYC 9755).", "r²SCAN single point of a reference in our DFT code (1 atoms): 6 s on 8 vCPUs (Intel Xeon).", "G₀W₀ of the host in our DFT code (28 atoms): 11 s on 16 vCPUs (AMD EPYC).", "G₀W₀ of a doped supercell in our DFT code, 2 runs (85 atoms): 45 to 162 s each on 16 vCPUs (AMD EPYC)."]}